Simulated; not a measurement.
{"formula": "Co2As2O7", "space_group": "C2/m", "property": "effective masses", "method": {"name": "r²SCAN+U without spin–orbit coupling or phonons, as the bare bands' conductivity masses, averaged over each edge's carriers at 300 K", "program": "The DFT code and BoltzTraP2 26.3.1"}, "notes": ["A carrier's mass is the harmonic mean over directions.", "The distance to the next band is the least at one k-point, among the states within 0.1 eV of the edge.", "The moments are held in their order, which a real crystal may have lost at 300 K. Another order, even of nearly the same energy, can halve or double a heavy mass.", "These masses can depend strongly on the U, and with the same U two codes differed by a quarter in one of our tests. Real carriers in such a crystal may hop as small polarons, which are left out.", "The remaining notes are on the crystal's structure and ground state.", "A real form can lie above another if it is made at high pressure or temperature. DFT can also misrank two forms, as r²SCAN puts rutile above anatase, and hcp Co above bcc.", "In our tests on oxides, the gap in r²SCAN with a U missed measured ones by 0.5 eV on average, and was about as often too wide as too narrow.", "r²SCAN+U can choose the wrong magnetic order, or give one to a crystal that really has none."], "caution": "Some of these results are doubtful; see the notes after them.", "values": {"electron_mass_mₑ": 0.39, "electron_masses_by_direction_mₑ": {"at 35° from c": 0.35, "along b": 0.4, "at 35° from the normal to the bc plane": 0.43}, "electron_density_of_states_mass_mₑ": 0.38, "effective_density_of_conduction_states_at_300_K_per_cm3": 5.9e+18, "distance_to_the_next_conduction_band_of_its_spin_eV": 0.74, "hole_mass_mₑ": 11, "hole_masses_by_direction_mₑ": {"at 2° from the normal to the ab plane": 6.4, "at 2° from a": 17, "along b": 18}, "hole_density_of_states_mass_mₑ": 18, "effective_density_of_valence_states_at_300_K_per_cm3": 2e+21, "distance_to_the_next_valence_band_of_its_spin_eV": 0.0}, "structure": {"cell": {"a": 6.603, "b": 8.509, "c": 4.791, "beta": 102.37}, "sites": [["Co", "4g", 0, 0.3079, 0], ["As", "4i", 0.235, 0, 0.4045], ["O", "2c", 0, 0, 0.5], ["O", "4i", 0.399, 0, 0.726], ["O", "8j", 0.2371, 0.1649, 0.2132]], "relaxed_in": "r²SCAN+U (U = 2.3 eV on Co)", "starting_structure": "a calculated one from the Materials Project"}, "ground_state": {"method": "r²SCAN+U", "program": "dft", "energy_above_hull_meV_per_atom": 22, "magnetic_order": "antiferromagnetic"}, "notes_on_the_results": {"notes": ["The magnetic cell is twice as large as the crystal's primitive cell. That folds the bands, so the next band can be the same one, brought from another wavevector.", "The remaining notes are on the crystal's structure and ground state.", "Another structure of this formula, a measured one (COD 2104872) in space group P-1, lies 8 meV per atom below the crystal."], "on_the_method": {"known_error": "We have no test on magnets or on bands as narrow as its holes', whose masses depend strongly on the functional and the U, and whose real carriers often hop as small polarons."}}, "run_times": {"this_property": ["r²SCAN+U single point with band energies, 7 runs (22 atoms, 144 k-points, spin-polarised): from 15 s (bands at 14 k-points) to 56 s (bands at 320 k-points) on 16 vCPUs (AMD EPYC), summing to 4.5 min.", "BoltzTraP2, band interpolation and Boltzmann transport (22 atoms, 10 bands, 584 irreducible k-points): 38 s on 4 vCPUs (AMD EPYC).", "Together these used 74 vCPU-minutes."]}}